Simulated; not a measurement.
{"formula": "Fe(C4H4N8)(SCN)2·2H2O", "space_group": "P-1", "property": "Seebeck coefficient against doping and temperature", "of": {"carriers": "holes"}, "method": {"name": "Boltzmann equation at a constant relaxation time, on r²SCAN's bands with spin–orbit coupling and without rVV10", "program": "The DFT code and BoltzTraP2 26.3.1", "known_error": "In our tests on 18 doped crystals with gaps under 1 eV in r²SCAN, it missed 76 measured coefficients by 24 μV/K in the median, and nine in ten by under 100. Our checks add no k-points between the lines that a note describes, so a value can occasionally be off by several times what they show, above all where many bands cross near an edge, as in a supercell."}, "notes": ["Each mass is that of one parabolic band with as many holes and the same conductivity or Seebeck coefficient. Those are of the holes alone, and count the undoped crystal's own among them.", "The values without an axis are for grains of all orientations side by side. In so low a symmetry the axes are the conductivity's principal ones, which are found anew at each doping and temperature.", "While one sign of carrier conducts, the coefficient depends on how the relaxation time changes with energy, and not on its length. The second set of values has scattering in proportion to the density of states, which in doped crystals missed measurements by more, nearly always falling short, and sometimes had the wrong sign.", "The highest power factor is sought among the dopings of 10¹⁷ to 10²¹ per cm³ that give the coefficient the carriers' own sign, and leave the Fermi level within 0.5 eV of the gap.", "Doping only moves the Fermi level in the static crystal's bands, which is crude at 10²¹ per cm³. Phonon drag and polarons are left out, and whether the crystal can be so doped or so heated isn't calculated."], "caution": "Some of these results are doubtful; see the notes after them.", "structure": {"cell": {"a": 5.861, "b": 6.671, "c": 8.668, "alpha": 84.17, "beta": 82.53, "gamma": 70.99}, "sites": [["Fe", "1a", 0, 0, 0], ["C", "2i", 0.0681, 0.7643, 0.7222], ["C", "2i", 0.2396, 0.3575, 0.2497], ["C", "2i", 0.3174, 0.1649, 0.7449], ["O", "2i", 0.3054, 0.7701, 0.041], ["N", "2i", 0.0369, 0.353, 0.3462], ["N", "2i", 0.0559, 0.5608, 0.5139], ["N", "2i", 0.0624, 0.1729, 0.1467], ["N", "2i", 0.1742, 0.1158, 0.835], ["N", "2i", 0.2575, 0.249, 0.1295], ["H", "2i", 0.2295, 0.7998, 0.6717], ["H", "2i", 0.3614, 0.4392, 0.2735], ["H", "2i", 0.3279, 0.764, 0.1518], ["H", "2i", 0.4574, 0.7881, 0.9863], ["S", "2i", 0.4784, 0.7643, 0.3735]], "relaxed_in": "r²SCAN+rVV10", "starting_structure": "a measured one from the Crystallography Open Database"}, "values": {"net_doping_per_cm3": [1e+18, 1e+19, 1e+20, 1e+21], "seebeck_coefficient_microvolt_per_K": {"300 K": [741, 542, 343, 138], "600 K": [117, 493, 371, 167], "900 K": [3, 52, 293, 190]}, "seebeck_coefficient_with_scattering_by_density_of_states_microvolt_per_K": {"300 K": [705, 507, 310, 122], "600 K": [-51, 440, 362, 162], "900 K": [-95, -50, 246, 186]}, "seebeck_coefficient_by_axis_microvolt_per_K": {"best conducting": {"300 K": [741, 542, 343, 136], "600 K": [427, 538, 363, 156], "900 K": [155, 241, 342, 174]}, "second": {"300 K": [736, 538, 340, 143], "600 K": [-249, 366, 397, 203], "900 K": [-123, -138, 189, 228]}, "third": {"300 K": [759, 560, 361, 158], "600 K": [-263, 355, 402, 206], "900 K": [-181, -154, 184, 230]}}, "conductivity_over_relaxation_time_1e18_per_ohm_m_s": {"300 K": [0.0045, 0.045, 0.44, 3.8], "600 K": [0.013, 0.028, 0.25, 2.1], "900 K": [0.12, 0.12, 0.2, 1.4]}, "conductivity_over_relaxation_time_by_axis_1e18_per_ohm_m_s": {"best conducting": {"300 K": [0.011, 0.11, 1.1, 9.1], "600 K": [0.021, 0.062, 0.57, 4.9], "900 K": [0.17, 0.18, 0.4, 3.1]}, "second": {"300 K": [0.0021, 0.021, 0.21, 1.7], "600 K": [0.013, 0.016, 0.13, 1.1], "900 K": [0.14, 0.13, 0.14, 0.91]}, "third": {"300 K": [0.0006, 0.0059, 0.059, 0.54], "600 K": [0.0043, 0.0051, 0.04, 0.37], "900 K": [0.045, 0.043, 0.045, 0.29]}}, "undoped_seebeck_coefficient_microvolt_per_K": {"300 K": 5, "600 K": -1, "900 K": -2}, "undoped_seebeck_coefficient_with_scattering_by_density_of_states_microvolt_per_K": {"300 K": -424, "600 K": -161, "900 K": -99}, "undoped_seebeck_coefficient_by_axis_microvolt_per_K": {"best conducting": {"300 K": 637, "600 K": 293, "900 K": 141}, "second": {"300 K": -577, "600 K": -274, "900 K": -116}, "third": {"300 K": -754, "600 K": -329, "900 K": -184}}, "undoped_conductivity_over_relaxation_time_1e18_per_ohm_m_s": {"300 K": 1.2e-05, "600 K": 0.013, "900 K": 0.12}, "undoped_conductivity_over_relaxation_time_by_axis_1e18_per_ohm_m_s": {"best conducting": {"300 K": 1.8e-05, "600 K": 0.019, "900 K": 0.17}, "second": {"300 K": 1.4e-05, "600 K": 0.014, "900 K": 0.14}, "third": {"300 K": 4.4e-06, "600 K": 0.0047, "900 K": 0.046}}, "undoped_carriers_of_each_sign_per_cm3": {"300 K": 1300000000000000.0, "600 K": 2.5e+18, "900 K": 3.5e+19}, "fermi_level_below_the_valence_band_top_eV": {"300 K": [-0.17, -0.11, -0.05, 0.01], "600 K": [-0.34, -0.27, -0.16, -0.03], "900 K": [-0.36, -0.35, -0.27, -0.09]}, "conductivity_mass_in_electron_masses": {"300 K": [6.3, 6.3, 6.4, 7.4], "600 K": [11, 11, 12, 13], "900 K": [18, 18, 18, 20]}, "seebeck_mass_in_electron_masses": {"300 K": [6.8, 6.8, 6.7, 5.4], "600 K": [4.2, 4.2, 4.2, 3.6], "900 K": [null, 3.3, 3.3, 3.0]}, "highest_power_factor_over_relaxation_time_1e10_W_per_m_K2_s": {"300 K": 8.4, "600 K": 6.3, "900 K": 5.1}, "doping_at_that_power_factor_per_cm3": {"300 K": 5e+20, "600 K": 7e+20, "900 K": 9e+20}, "seebeck_coefficient_at_that_power_factor_microvolt_per_K": {"300 K": 198, "600 K": 203, "900 K": 200}, "gap_of_these_bands_eV": 0.67}, "ground_state": {"method": "r²SCAN+rVV10", "program": "dft", "energy_above_hull_meV_per_atom": 336, "magnetic_order": "none", "kind_of_order_is_decided_in_this_method": false}, "notes_on_the_results": {"notes": ["The undoped crystal's own electrons and holes change the coefficient by 10 μV/K or more up to 10¹⁹ per cm³ at 600 K and up to 10²⁰ at 900 K, and the second set's often at heavier doping and lower temperature too. Those values hang on the gap, and on giving electrons and holes the same relaxation time. r²SCAN usually makes a gap too narrow.", "The holes are so heavy that they may hop rather than move in bands, which the calculation assumes.", "The bands have a gap of 0.67 eV, against a gap of 0.67 eV without spin–orbit coupling.", "Within 0.3 eV of their top, the valence bands have maxima at the zone-boundary point k = (0, 0, 0.5) (one valley), at the zone-boundary point k = (0.5, 0, 0.5) (one valley, 0.13 eV lower) and at a point near k = (−0.24, 0.1, 0.42) (2 valleys, 0.22 eV lower). Here k is in the reciprocal axes of the conventional cell. Valleys with a barrier of under 15 meV between them count as one. Where two bands cross, the interpolation can make the crossing look like a valley.", "The sums count the calculated bands' states within 1.2 eV of the band edges, with BoltzTraP2's limit on the Fermi function's argument (fd._FD_XMAX) set to 60. For the second set, our script finds the mean squared velocity at each energy in bins of 0.005 meV, on up to eight randomly shifted k-meshes.", "BoltzTraP2 interpolated the bands from 841 k-points that symmetry leaves distinct, and misses further points near the edges by about 1 meV. The crystal's lattice planes lie up to 8.6 Å apart, so each k-point near a band edge was put on a line of 16 across the zone, at right angles to those planes. As a check, the sums were repeated with lines of half as many, and with a Fourier series that is smoother from one line to the next, each time with other random shifts. That changes the given tables of Seebeck coefficients and conductivities by 3% or less, with a coefficient's size taken as at least 86 μV/K and at most 500. A Seebeck mass is also null where the coefficient is under 10 μV/K in size.", "The undoped values hang on the gap, and the coefficient above all on the assumption that electrons and holes have the same relaxation time. At 300 K the two sets disagree even in its sign, so the bands alone don't settle it. At 300 K they hold only for a perfect crystal, since a real one's defects can outnumber so few carriers.", "The remaining notes are on the crystal's structure and ground state.", "Its volume ends 8% smaller than in the measured structure from which it began. The calculation leaves out thermal and zero-point expansion.", "An atom of Fe has a shortest bond of 1.90 Å, against 2.11 in the starting structure. So it may have ended in a lower spin state than the real crystal's, and then the structure, moments and gap aren't the real one's.", "With one of its ions in another spin state, the crystal lies about as low, and the real one may be in that state.", "At its size, the gap in r²SCAN+rVV10 is typically 20 to 40% too narrow, by our tests, and can be under half the real one."]}, "run_times": {"this_property": ["r²SCAN single point (29 atoms, 32 k-points): 11 s on 4 vCPUs (AMD EPYC).", "r²SCAN single point (29 atoms, 140 k-points): 12 s on 16 vCPUs (AMD EPYC).", "r²SCAN single point with band energies, 3 runs (29 atoms, 80 k-points): from 13 s (bands at 30 k-points) to 19 s (bands at 230 k-points) on 16 vCPUs (AMD EPYC), summing to 47 s.", "r²SCAN+SOC single point with band energies, 2 runs (29 atoms, 60 k-points): 36 s (bands at 71 k-points) and 56 s (bands at 135 k-points) on 16 vCPUs (AMD EPYC).", "r²SCAN+SOC single point with band energies, 3 runs (29 atoms, 60 k-points, bands at 227 k-points): 65 s to 6.2 min each on 16 vCPUs (Intel Xeon), summing to 8.4 min.", "BoltzTraP2, band interpolation and Boltzmann transport, 3 runs (29 atoms, 4 bands): from 7 s (421 irreducible k-points) to 15 s (841 irreducible k-points) on 4 vCPUs (AMD EPYC), summing to 37 s.", "BoltzTraP2, band interpolation and search for valleys (29 atoms, 4 bands, 166 irreducible k-points): 2 s on 4 vCPUs (Intel Xeon).", "Together these used 3.0 vCPU-hours."]}}